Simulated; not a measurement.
{"formula": "RbBe2InF8", "space_group": "C2/m", "property": "refractive index and optical absorption", "method": {"name": "r²SCAN by independent particles, moved to HSE06's gap, without excitons, local fields, phonons or spin–orbit coupling", "program": "dft", "known_error": "In our tests on 54 crystals with direct gaps over 1.2 eV, it missed the refractive index measured below the gap by 3% on average, while Abbe numbers were about a quarter too high, and absorption near the edge was often only half the measured."}, "notes": ["The onsets rest on HSE06's gap, which is too narrow in such halides, and leave out excitons, which lower a real edge and so take back part of that error. In our tests on five, that gap lay from 1.5 eV under the measured edge of absorption to 0.3 above it.", "The remaining notes are on the crystal's structure and ground state.", "The gap of a halide in r²SCAN is typically 25 to 35% too narrow, by our tests."], "structure": {"cell": {"a": 8.226, "b": 5.376, "c": 8.251, "beta": 95.32}, "sites": [["Rb", "2a", 0, 0, 0], ["Be", "4i", 0.3781, 0, 0.7068], ["In", "2c", 0, 0, 0.5], ["F", "4i", 0.2502, 0, 0.5525], ["F", "4i", 0.3123, 0, 0.8675], ["F", "8j", 0.0127, 0.263, 0.3165]], "relaxed_in": "r²SCAN", "starting_structure": "a calculated one from the Alexandria database"}, "values": {"refractive_index_at_long_wavelengths": 1.37, "electronic_permittivity": 1.87, "refractive_index_at_589_nm": 1.37, "birefringence_at_long_wavelengths": 0.009, "birefringence_at_589_nm": 0.009, "abbe_number": 110, "onset_of_direct_absorption_at_1_per_μm_eV": 7.6, "onset_above_band_gap_eV": 0.14, "onset_of_direct_absorption_at_10_per_μm_eV": 8.63, "direct_absorption_at_589_nm_per_μm": 0, "efficiency_of_an_ideal_solar_cell_0.5_μm_thick_by_direct_absorption_percent": 0.0}, "ground_state": {"method": "r²SCAN", "program": "dft", "energy_above_hull_meV_per_atom": 19, "magnetic_order": "none"}, "notes_on_the_results": {"notes": ["Every transition is moved up by 1.46 eV, which makes the least direct gap 7.52 eV, as in HSE06. The band gap in HSE06 is 7.46 eV, and without phonons nothing is absorbed between the two.", "The transition across r²SCAN's least direct gap, at Γ, is weak: its Kane energy 2|p|²/m is 0.49 eV, as a mean over polarisations. That is summed over the 2 transitions within about 0.03 eV of the lowest. The first transition at that point whose mean Kane energy is 1 eV or more lies 0.93 eV higher.", "Some polarisation reaches 1 per μm at 7.55 eV, and at 7.91 eV all of them do, a spread of 0.36 eV. The first polarisation lies along b and the last perpendicular to the ab plane, 90° apart.", "Up to 15 eV, the mean ε₂, smoothed by 0.1 eV, has peaks of 0.62 at 9.7 eV, 1.2 at 12.6 eV and 1.2 at 14.3 eV."]}, "run_times": {"this_property": ["HSE06 single point with band energies (12 atoms, 30 k-points, bands at 5 k-points): 7 s on 16 vCPUs (AMD EPYC).", "r²SCAN single point with independent-particle optics (12 atoms, 96 k-points, 48-point k-mesh for the optics, 83 bands, k·p interpolation between the k-points): 39 s on 4 vCPUs (Intel Xeon).", "r²SCAN single point with independent-particle optics (12 atoms, 96 k-points, 1 k-point for the optics, 27 empty bands): 9 s on 4 vCPUs (AMD EPYC).", "Together these used 5.1 vCPU-minutes."]}}